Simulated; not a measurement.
{"formula": "Bi2GaSe4Cl", "space_group": "C2/m", "property": "relaxed structure and formation energy", "method": {"name": "r²SCAN+rVV10", "program": "dft"}, "notes": ["The values with spin–orbit coupling rest on a further run, with no atom moved. All the others leave it out. In our tests on four compounds of Pb, formation energies lay 0.12 eV per atom below measured enthalpies on average without the coupling, and 0.03 below with it.", "The hull is built from a list of measured and predicted phases of these elements, in the same method. Most of those were relaxed by a learned potential and then loosely by DFT, which in a few left the potential's cell as it was.", "Without spin–orbit coupling, which lowers free atoms of Tl, Pb, Bi and Po, the cohesive energy is too high.", "A label such as Se1 counts that element's sites, in the structure's order.", "Our list of phases has no other structure of this formula, so none was compared.", "Without spin–orbit coupling, the gap in r²SCAN+rVV10 of a compound of Pb, Bi or Po can be far wider than the real one, as it is in PbTe and Bi₂Te₃.", "With spin–orbit coupling a gap in r²SCAN+rVV10 is usually too narrow, so it needn't be nearer the real one than the gap without."], "structure": {"cell": {"a": 12.611, "b": 3.962, "c": 9.126, "beta": 118.12}, "sites": [["Bi", "4i", 0.1993, 0, 0.7368], ["Ga", "2a", 0, 0, 0], ["Se", "4i", 0.1588, 0, 0.3019], ["Se", "4i", 0.3851, 0, 0.0618], ["Cl", "2d", 0, 0.5, 0.5]], "relaxed_in": "r²SCAN+rVV10", "before_relaxation": {"source": "a calculated one from the Open Quantum Materials Database", "space_group": "C2/m", "cell": {"a": 12.791, "b": 4.013, "c": 9.182, "beta": 117.93}, "sites": [["Bi", "4i", 0.2004, 0, 0.735], ["Ga", "2a", 0, 0, 0], ["Se", "4i", 0.1583, 0, 0.3034], ["Se", "4i", 0.384, 0, 0.0614], ["Cl", "2d", 0, 0.5, 0.5]]}}, "values": {"formation_energy_eV_per_atom": -0.614, "energy_above_hull_meV_per_atom": 49, "cohesive_energy_eV_per_atom": 3.14, "band_gap_eV": 1.18, "gap_is_direct": false, "least_direct_gap_eV": 1.26, "density_g_per_cm3": 6.93, "volume_Å3_per_atom": 25.13, "magnetic_order": "none", "formation_energy_with_spin_orbit_eV_per_atom": -0.548, "band_gap_with_spin_orbit_eV": 1.0, "least_direct_gap_with_spin_orbit_eV": 1.09, "dimensions_of_bonding": 3, "is_polar": false, "nearest_neighbours_Å": {"Ga–Se": 2.53, "Bi–Se": 2.78, "Bi–Cl": 3.13}, "neighbours": {"Bi": "5 Se (1 at 2.78, 2 at 2.80 and 2 at 3.21 Å) and 2 Cl at 3.13 Å [1 more Se at 3.76 Å]", "Ga": "6 Se (2 at 2.53 and 4 at 2.67 Å) [GaSe₆ octahedron, angles 84 to 96°]", "Se1": "1 Ga at 2.53 Å and 2 Bi at 2.80 Å", "Se2": "2 Ga at 2.67 Å and 3 Bi (1 at 2.78 and 2 at 3.21 Å)", "Cl": "4 Bi at 3.13 Å"}, "shortest_distances_of_other_pairs_Å": {"Bi–Ga": 3.93, "Bi–Bi": 3.96, "Ga–Ga": 3.96}, "lowest_mixture_of_other_formulas": [{"formula": "Bi2Se3", "space_group": "R-3m", "share_of_atoms": 0.625, "formation_energy_eV_per_atom": -0.439, "structure_is_from": "the Materials Project"}, {"formula": "GaSeCl", "space_group": "Pnnm", "share_of_atoms": 0.375, "formation_energy_eV_per_atom": -1.037, "structure_is_from": "the Materials Project"}], "energy_above_that_mixture_meV_per_atom": 49}, "notes_on_the_results": {"notes": ["DFT reaches this structure both by itself and after a learned potential has taken the relaxation's first steps. No distortion of lower symmetry was looked for, except any that an order of spins or orbitals brings, so the crystal may be unstable against one.", "Through its 5 Se and 2 Cl, Bi shares faces with 2 Bi, edges with 3 Bi and 3 Ga, and corners with 2 Bi and 2 Ga. Through its 6 Se, Ga shares edges with 6 Bi and 2 Ga, and corners with 4 Bi.", "The strongest bonds, judged by their lengths, form a three-dimensional network, which would be layers without the Bi–Se bonds of 3.21 Å or more.", "The formation energy is relative to rhombohedral Bi, α-Ga, trigonal Se and Cl₂ molecules.", "No moments survive from a start with parallel spins.", "The band gap is indirect, from Γ to a point near k = (0.39, 0, −0.36). At their nearest, the two edges' k-points lie 0.26 Å⁻¹ apart. The least direct gap lies at a point near k = (0.35, 0, −0.31). Here k is in the reciprocal axes of the conventional cell."], "on_the_method": {"known_error": "On compounds with a large volume per atom in our tests, it missed measured formation enthalpies by 0.06 eV per atom and volumes by 1.7% on average. Its competing phases and elements may have used any of our builds. Put on one zero, their energies agreed within 0.13 meV per atom in nine of ten, but about one magnetic run in fifty ended in another state."}}, "run_times": {"relaxation_and_ground_state": ["The learned potential PET-MAD, first guess at the structure, which DFT may not use (8 atoms): 14 s on 4 vCPUs (Intel Xeon).", "r²SCAN+rVV10 single point, 3 runs (8 atoms): from 11 s (30 k-points) to 19 s (48 k-points, spin-polarised) on 4 vCPUs (Intel Xeon), summing to 49 s.", "r²SCAN+rVV10 relaxation, 3 runs (8 atoms): from 18 s (30 k-points, 6 steps) to 34 s (48 k-points, 10 steps) on 4 vCPUs (Intel Xeon), summing to 71 s.", "r²SCAN+rVV10 relaxation (8 atoms, 200 k-points, 7 steps): 17 s on 16 vCPUs (Intel Xeon).", "r²SCAN+rVV10 single point with band energies (8 atoms, 48 k-points, bands at 106 k-points): 11 s on 16 vCPUs (Intel Xeon).", "r²SCAN+rVV10 single point with band energies, 3 runs (8 atoms, 48 k-points): from 10 s (bands at 26 k-points) to 16 s (bands at 45 k-points) on 4 vCPUs (Intel Xeon), summing to 40 s.", "r²SCAN+rVV10+SOC single point with band energies, 2 runs (8 atoms, 30 k-points): 11 s (bands at 14 k-points) and 18 s (with a search for the band edges over many further k-points) on 16 vCPUs (Intel Xeon).", "Together these used 27 vCPU-minutes."]}}